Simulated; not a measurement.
{"formula": "Mg3Ag6Ga", "space_group": "P2_1/m", "property": "plasma frequency and Fermi velocity", "method": {"name": "r²SCAN", "program": "The DFT code and BoltzTraP2 26.3.1", "known_error": "In our tests on 28 metals, its plasma frequencies missed the measured ones by 13% in the median and were mostly too high, most of all in the magnets Fe and FeSn, at 1.7 and 2.6 times the measured."}, "notes": ["BoltzTraP2 interpolated the bands from 9400 irreducible k-points. The sums over the Fermi surface are at 300 K, without spin–orbit coupling. The plasma frequency is Drude's, unscreened. All electrons are taken to have one mean free path λ, which isn't calculated. Correlations that make electrons heavier are left out."], "structure": {"cell": {"a": 7.833, "b": 4.731, "c": 10.078, "beta": 110.04}, "sites": [["Mg", "2e", 0.0511, 0.25, 0.3872], ["Mg", "2e", 0.2678, 0.25, 0.9895], ["Mg", "2e", 0.8545, 0.25, 0.7841], ["Ag", "2e", 0.1578, 0.25, 0.6833], ["Ag", "2e", 0.3653, 0.25, 0.2915], ["Ag", "2e", 0.5526, 0.25, 0.8698], ["Ag", "2e", 0.6635, 0.25, 0.1718], ["Ag", "2e", 0.7487, 0.25, 0.4808], ["Ag", "2e", 0.9686, 0.25, 0.0839], ["Ga", "2e", 0.4513, 0.25, 0.5854]], "relaxed_in": "r²SCAN", "starting_structure": "a calculated one from the Alexandria database"}, "values": {"plasma_frequency_eV": 6.11, "rms_fermi_velocity_1e5_m_per_s": 9.8, "resistivity_times_mean_free_path_1e-16_ohm_m2": 13.7, "lowest_plasma_frequency_eV": 5.35, "highest_plasma_frequency_eV": 7.06, "resistivity_times_mean_free_path_along_best_axis_1e-16_ohm_m2": 10.4, "resistivity_times_mean_free_path_along_worst_axis_1e-16_ohm_m2": 17.3}, "ground_state": {"method": "r²SCAN", "program": "dft", "energy_above_hull_meV_per_atom": 17, "magnetic_order": "none"}, "notes_on_the_results": {"notes": ["The plasma frequency is 7.06 eV along b, 5.77 at 7° from the normal to the bc plane and 5.35 at 7° from c, with a root mean square of 6.11. On their own k-mesh, these sums have 0.26 states per eV and atom at the Fermi level.", "The resistivity times λ is 10.4 × 10⁻¹⁶ Ω m² along b, 15.2 normal to the bc plane and 17.3 along c, with a harmonic mean of 13.7."]}, "run_times": {"this_property": ["r²SCAN single point with band energies, 34 runs (20 atoms, 140 k-points): from 12 s (bands at 63 k-points) to 2.8 min (bands at 553 k-points) on 16 vCPUs, summing to 33 min.", "BoltzTraP2, band interpolation and Boltzmann transport, 4 runs (20 atoms, 10 bands): from 9 s (63 irreducible k-points) to 20 s (1,180 irreducible k-points) on 4 vCPUs (AMD EPYC), summing to 49 s.", "BoltzTraP2, band interpolation and Boltzmann transport, 2 runs (20 atoms, 10 bands): 32 s (3,304 irreducible k-points) and 4.5 min (9,400 irreducible k-points) on 32 vCPUs (AMD EPYC).", "Together these used 12 vCPU-hours."]}}